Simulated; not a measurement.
{"material": "amorphous SiO₂/largely crystalline HfO₂ with an oxide layer of 50% Ca and 50% U", "family": "dipole layers between amorphous silica and largely crystalline hafnia", "design": {"dopant": "U", "codopant": "Ca", "share": 50}, "added_cations_1e14_per_cm2": {"Ca": 3.63, "U": 3.63}, "method": "Learned potentials made this structure. NEP89 quenched the two films, and PET-MAD relaxed them, and then, with every mass set to 25 u, melted the middle of the stack at 5000 K, held it at 3200 K for 4.5 ps, cooled it to 1400 K in 9 ps and then to 100 K, and relaxed it. r²SCAN at 500 eV (PAW, Γ point, dipole correction) then relaxed it for up to 12 steps, towards 0.12 eV/Å. Atoms tagged 0 stayed where the potentials put them, and those tagged 2 moved as one body. The undoped stacks' and crystalline oxides' values were calculated beforehand in the DFT code, with the same PAW files. A threshold shift is the vacuum step of a blank, which is the same stack with a layer of HfO₂, less this stack's.", "check_against_measurements": "This method missed its check: for six elements, differences between mean shifts were 0.32 V off, where 0.25 was allowed and predicting no change gives 0.44. That supports a large change's direction, and not its size. The other quantities are unchecked. No measured shift was compared for Ca. No measured shift was compared for U.", "limits": "There is no silicon channel, gate metal or fixed charge, and the layer was put at the interface by hand. The potentials have no explicit long-range electrostatics. PET-MAD's energies favour large dipoles more than r²SCAN's do, so it probably exaggerates differences between layers. The slab's free faces can set its gap. The melt's height is fixed by an assumed volume for each oxide, which the added thickness mostly repeats.", "note": "This is one small glass. Its step scatters from glass to glass by 0.6 to 1.2 V, depending on the layer, so only the mean of many is a prediction. A state's shares are as the DFT code divides it among the atoms, and another division would give other shares.", "zero_of_the_shifts": "The blank only adds HfO₂ to HfO₂, which should shift nothing, yet its vacuum step lies 0.26 ± 0.05 V from that of the stack with no layer, for an unknown cause. So the zero of these shifts is unsure by about that much, and those from the blank were mostly more negative than the measured ones.", "threshold_shift_of_all_cells_V": {"mean": -0.321, "standard_error": 0.074, "cells": 124, "mean_from_the_stack_with_no_layer": -0.041}, "r2SCAN": {"vacuum_step_hafnia_less_silica_eV": -1.852, "slab_gap_eV": 1.022, "highest_filled_state_shares": {"O": 0.94, "Si": 0.05, "Hf": 0.0, "U": 0.0, "Ca": 0.01}, "lowest_empty_state_shares": {"O": 0.09, "Si": 0.0, "Hf": 0.0, "U": 0.91, "Ca": 0.0}, "threshold_shift_V": 0.501, "largest_force_left_eV_per_angstrom": 0.068, "dopants": {"Ca": {"effective_coordination_number": 4.52, "oxygen_bond_angstrom": 2.318, "share_of_its_oxygens_on_Si": 0.69, "share_of_its_oxygens_on_Hf": 0.38}, "U": {"effective_coordination_number": 4.93, "oxygen_bond_angstrom": 2.043, "share_of_its_oxygens_on_Si": 0.19, "share_of_its_oxygens_on_Hf": 0.71}}, "Si_O_Si_bridges": 40, "oxygens_on_one_Si": 16, "O_O_bonds": 0}, "structure_from_the_learned_potentials": {"cell_angstrom": [10.5, 10.5, 29.0], "elements": "O O O O Si O O Si O Si O Si O O O O O Si Si O O Si Si Si O Si O O O Si O O O Si Si O O O Si O Si O O Si O Si O O Si O O O O O Si O O O O O O Si O Si Si O O O Si O O Si O O Hf O O O O O Hf O Hf Hf O O O Hf Hf O Hf Hf O O Hf Hf O O O O O O O O O Hf O O Hf Hf O O O O O O O Hf O O O Hf Hf Hf O Hf Hf O O O Hf O O O Hf O O O Hf O Hf O Hf O O U O O O U O O O Ca O Ca O O O O O O O O Ca U U Ca", "tags": "111010101100111010101010011111110101000001110000000000011001110011110001112212122212112122222111111122121221212212112121112111222212211221112122111111111111111111111111", "positions_angstrom": [[3.627, 5.433, 11.765], [7.673, 8.195, 9.508], [0.635, 1.652, 9.646], [5.884, 2.443, 5.369], [0.558, 7.743, 14.994], [0.564, 1.267, 5.284], [9.77, 2.521, 11.934], [8.22, 1.629, 8.169], [8.858, 5.917, 9.05], [4.21, 5.126, 10.307], [4.979, 0.571, 7.135], [3.121, 4.092, 7.552], [9.292, 8.546, 11.893], [0.469, 8.993, 9.722], [4.748, 9.206, 12.189], [8.508, 2.124, 5.13], [1.918, 3.288, 13.26], [9.2, 8.319, 5.746], [1.392, 7.964, 8.887], [8.0, 7.351, 5.14], [5.643, 1.104, 9.593], [5.835, 0.018, 8.388], [0.356, 9.144, 11.365], [1.862, 1.843, 8.646], [3.276, 1.653, 5.5], [4.381, 7.73, 8.945], [8.569, 2.083, 9.672], [3.299, 4.892, 8.967], [8.866, 4.014, 14.101], [0.334, 3.416, 17.23], [10.448, 4.046, 9.912], [0.891, 6.45, 9.256], [7.012, 6.582, 7.417], [10.166, 5.623, 9.915], [3.934, 6.487, 6.039], [2.91, 8.102, 9.505], [9.583, 1.3, 7.366], [5.411, 6.386, 5.345], [4.66, 1.943, 6.319], [0.157, 7.94, 5.097], [6.974, 6.236, 5.816], [7.442, 8.608, 20.244], [3.163, 1.896, 9.645], [9.986, 2.546, 10.327], [1.915, 0.639, 7.555], [9.534, 1.0, 5.762], [1.792, 3.168, 7.684], [2.84, 7.321, 5.18], [8.152, 7.243, 8.378], [7.395, 0.229, 7.981], [2.162, 9.77, 5.294], [4.149, 7.168, 7.481], [7.429, 4.682, 5.498], [3.195, 5.057, 6.264], [1.643, 8.293, 5.677], [4.675, 1.502, 11.949], [5.03, 6.563, 9.921], [9.048, 9.944, 5.495], [7.467, 2.858, 7.411], [9.939, 5.924, 11.528], [4.99, 3.653, 10.492], [5.431, 0.111, 12.623], [4.41, 3.12, 7.408], [1.981, 0.748, 5.909], [4.601, 2.044, 10.391], [0.299, 0.119, 11.883], [5.279, 9.083, 8.873], [1.267, 8.073, 12.109], [7.337, 3.072, 5.803], [9.196, 7.953, 7.349], [1.437, 8.235, 7.274], [9.346, 7.053, 12.522], [4.571, 2.851, 15.586], [0.445, 8.682, 20.239], [2.171, 0.506, 23.475], [0.419, 6.904, 23.899], [0.261, 9.316, 15.026], [2.175, 9.752, 21.891], [3.6, 5.218, 15.284], [5.672, 9.76, 21.887], [9.17, 0.507, 23.473], [5.672, 7.233, 22.088], [9.082, 10.139, 19.767], [5.671, 0.51, 23.472], [9.192, 6.207, 18.266], [5.766, 3.301, 18.154], [5.671, 1.983, 22.082], [5.702, 4.568, 19.774], [7.423, 8.346, 22.371], [7.422, 4.464, 23.844], [5.671, 5.759, 23.476], [0.423, 3.092, 22.373], [3.923, 4.463, 23.848], [0.436, 3.549, 20.277], [7.426, 7.418, 18.563], [1.094, 0.302, 16.222], [3.967, 5.897, 20.222], [5.67, 0.55, 17.808], [2.057, 7.18, 14.788], [2.988, 0.325, 15.931], [0.422, 4.462, 23.844], [9.172, 7.228, 22.078], [0.571, 6.092, 19.935], [7.425, 6.906, 23.898], [7.476, 5.885, 20.008], [7.422, 3.096, 22.37], [2.172, 7.225, 22.085], [0.238, 0.779, 20.095], [3.92, 8.344, 22.375], [0.318, 7.634, 18.451], [7.422, 9.714, 23.846], [0.42, 9.712, 23.842], [7.53, 3.393, 20.115], [2.172, 1.975, 22.083], [3.686, 0.57, 19.671], [3.871, 8.576, 20.201], [3.92, 6.905, 23.903], [5.14, 4.533, 16.482], [9.173, 1.978, 22.083], [7.002, 0.018, 12.252], [3.91, 3.392, 20.245], [2.382, 4.615, 19.768], [3.921, 3.096, 22.373], [4.129, 7.188, 18.747], [9.07, 8.699, 18.307], [1.864, 10.277, 19.821], [2.171, 5.756, 23.476], [5.671, 4.511, 21.889], [3.921, 1.655, 23.899], [3.923, 9.714, 23.848], [4.86, 0.972, 15.976], [7.42, 1.657, 23.896], [9.169, 9.756, 21.888], [3.544, 4.986, 17.819], [5.411, 10.099, 19.664], [9.172, 4.505, 21.887], [0.422, 1.653, 23.902], [2.333, 7.22, 17.884], [2.092, 5.728, 16.4], [9.34, 3.438, 17.885], [9.171, 5.758, 23.47], [0.026, 1.575, 14.727], [0.422, 8.342, 22.37], [2.174, 4.504, 21.892], [7.269, 0.688, 19.836], [9.373, 4.821, 19.74], [1.145, 4.567, 18.055], [1.036, 2.001, 17.289], [5.779, 6.007, 18.188], [7.786, 5.822, 15.026], [8.958, 0.754, 17.929], [10.018, 6.887, 14.013], [7.453, 7.293, 16.248], [4.19, 3.902, 13.408], [0.236, 7.014, 16.431], [6.789, 8.377, 11.4], [5.635, 8.518, 18.334], [5.96, 5.182, 14.519], [7.071, 1.8, 16.12], [7.793, 6.746, 12.962], [5.32, 0.316, 14.23], [0.622, 4.2, 15.772], [7.326, 4.641, 16.507], [1.201, 9.647, 17.934], [3.224, 7.557, 12.705], [0.138, 3.374, 13.711], [7.426, 1.948, 17.992], [9.073, 0.344, 13.114]]}, "structure_after_r2SCAN": {"cell_angstrom": [10.5, 10.5, 29.0], "elements": "O O O O Si O O Si O Si O Si O O O O O Si Si O O Si Si Si O Si O O O Si O O O Si Si O O O Si O Si O O Si O Si O O Si O O O O O Si O O O O O O Si O Si Si O O O Si O O Si O O Hf O O O O O Hf O Hf Hf O O O Hf Hf O Hf Hf O O Hf Hf O O O O O O O O O Hf O O Hf Hf O O O O O O O Hf O O O Hf Hf Hf O Hf Hf O O O Hf O O O Hf O O O Hf O Hf O Hf O O U O O O U O O O Ca O Ca O O O O O O O O Ca U U Ca", "tags": "111010101100111010101010011111110101000001110000000000011001110011110001112212122212112122222111111122121221212212112121112111222212211221112122111111111111111111111111", "positions_angstrom": [[3.466, 5.567, 11.655], [7.648, 8.204, 9.48], [0.626, 1.696, 9.641], [5.884, 2.443, 5.369], [0.342, 8.176, 14.818], [0.564, 1.267, 5.284], [9.628, 2.63, 11.897], [8.22, 1.629, 8.169], [8.848, 5.918, 9.056], [4.155, 5.187, 10.266], [4.979, 0.571, 7.135], [3.121, 4.092, 7.552], [9.188, 8.691, 11.674], [0.481, 9.118, 9.638], [4.654, 9.295, 12.176], [8.508, 2.124, 5.13], [1.653, 3.538, 13.075], [9.2, 8.319, 5.746], [1.387, 8.02, 8.879], [8.0, 7.351, 5.14], [5.635, 1.129, 9.594], [5.835, 0.018, 8.388], [0.266, 9.29, 11.258], [1.862, 1.843, 8.646], [3.276, 1.653, 5.5], [4.367, 7.747, 8.934], [8.558, 2.109, 9.663], [3.262, 4.926, 8.939], [8.6, 4.377, 13.935], [0.071, 3.831, 17.017], [10.469, 4.087, 9.941], [0.866, 6.527, 9.3], [7.012, 6.582, 7.417], [10.16, 5.656, 9.912], [3.934, 6.487, 6.039], [2.903, 8.131, 9.51], [9.583, 1.3, 7.366], [5.411, 6.386, 5.345], [4.66, 1.943, 6.319], [0.157, 7.94, 5.097], [6.974, 6.236, 5.816], [7.084, 9.135, 19.958], [3.151, 1.906, 9.645], [9.97, 2.58, 10.301], [1.915, 0.639, 7.555], [9.534, 1.0, 5.762], [1.792, 3.168, 7.684], [2.84, 7.321, 5.18], [8.152, 7.243, 8.378], [7.395, 0.229, 7.981], [2.162, 9.77, 5.294], [4.149, 7.168, 7.481], [7.429, 4.682, 5.498], [3.195, 5.057, 6.264], [1.643, 8.293, 5.677], [4.606, 1.566, 11.94], [5.029, 6.582, 9.896], [9.048, 9.944, 5.495], [7.467, 2.858, 7.411], [9.89, 5.97, 11.538], [4.908, 3.708, 10.531], [5.332, 0.19, 12.638], [4.41, 3.12, 7.408], [1.981, 0.748, 5.909], [4.583, 2.078, 10.377], [0.215, 0.251, 11.808], [5.27, 9.1, 8.907], [1.099, 8.178, 12.049], [7.337, 3.072, 5.803], [9.196, 7.953, 7.349], [1.437, 8.235, 7.274], [9.289, 7.241, 12.36], [4.374, 3.226, 15.317], [0.124, 9.185, 19.984], [1.842, 1.027, 23.212], [0.09, 7.426, 23.636], [-0.05, 9.732, 14.815], [1.846, 10.274, 21.628], [3.25, 5.538, 14.972], [5.343, 10.281, 21.624], [8.841, 1.028, 23.21], [5.343, 7.754, 21.825], [8.82, 10.61, 19.499], [5.342, 1.031, 23.209], [8.875, 6.64, 17.983], [5.454, 3.773, 17.903], [5.342, 2.504, 21.819], [5.363, 5.049, 19.5], [7.094, 8.868, 22.108], [7.093, 4.986, 23.581], [5.342, 6.28, 23.213], [0.094, 3.614, 22.11], [3.594, 4.985, 23.585], [0.092, 4.053, 20.014], [7.108, 7.908, 18.274], [0.814, 0.746, 16.019], [3.66, 6.402, 19.94], [5.394, 1.035, 17.612], [1.882, 7.708, 14.709], [2.7, 0.775, 15.726], [0.092, 4.984, 23.581], [8.843, 7.749, 21.815], [0.22, 6.582, 19.7], [7.096, 7.428, 23.635], [7.178, 6.409, 19.748], [7.093, 3.618, 22.107], [1.842, 7.746, 21.822], [-0.052, 1.272, 19.811], [3.591, 8.866, 22.112], [0.03, 8.097, 18.218], [7.093, 10.236, 23.583], [0.091, 10.233, 23.579], [7.21, 3.922, 19.854], [1.843, 2.497, 21.82], [3.406, 1.062, 19.432], [3.572, 9.073, 19.929], [3.59, 7.426, 23.64], [4.825, 4.951, 16.211], [8.844, 2.5, 21.821], [6.909, 0.103, 12.312], [3.578, 3.906, 19.974], [2.063, 5.139, 19.532], [3.592, 3.617, 22.11], [3.839, 7.693, 18.478], [8.772, 9.137, 18.056], [1.584, 10.773, 19.575], [1.842, 6.277, 23.214], [5.342, 5.032, 21.626], [3.592, 2.177, 23.636], [3.594, 10.235, 23.585], [4.594, 1.353, 15.796], [7.091, 2.178, 23.634], [8.84, 10.277, 21.625], [3.264, 5.434, 17.531], [5.122, 10.564, 19.437], [8.843, 5.026, 21.624], [0.092, 2.175, 23.639], [2.026, 7.627, 17.702], [1.819, 6.135, 16.171], [9.059, 3.87, 17.622], [8.842, 6.28, 23.208], [-0.246, 2.011, 14.581], [0.093, 8.863, 22.107], [1.845, 5.026, 21.629], [7.014, 1.226, 19.584], [9.03, 5.303, 19.471], [0.859, 5.01, 17.824], [0.789, 2.425, 17.11], [5.473, 6.479, 17.918], [7.56, 6.185, 14.828], [8.659, 1.176, 17.647], [9.859, 7.199, 13.893], [7.223, 7.706, 15.992], [3.946, 4.042, 13.207], [-0.025, 7.434, 16.234], [6.684, 8.545, 11.296], [5.337, 9.018, 18.035], [5.682, 5.676, 14.334], [6.815, 2.245, 15.906], [7.704, 6.93, 12.777], [5.153, 0.413, 14.235], [0.369, 4.589, 15.546], [7.037, 5.057, 16.294], [0.928, 10.07, 17.699], [3.104, 7.68, 12.646], [-0.116, 3.774, 13.505], [7.147, 2.406, 17.769], [9.008, 0.526, 13.082]]}, "run_times": ["melt and quench of 2 cells with the learned potential PET-MAD, 64 runs (168 atoms): 3,967 to 7,503 s each on 4 vCPUs (AMD EPYC).", "r²SCAN relaxation, 128 runs (168 atoms): 435 to 2,648 s each on 16 vCPUs (AMD EPYC, Intel Xeon).", "HSE06 single point, 4 runs (168 atoms): 721 to 2,052 s each on 16 vCPUs (AMD EPYC, Intel Xeon)."]}